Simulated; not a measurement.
{"formula": "CaCu2O4", "space_group": "I4_1/a", "property": "point defect", "of": {"defect": "interstitial H"}, "method": {"name": "r²SCAN supercell at one k-point, searched from several starting structures in PBEsol, corrected for its size, and set against HSE06's band edges", "program": "VASP 6.6.1, with our DFT code for the band edges and the permittivity, and pydefect 0.10.1 for the correction", "known_error": "This sort of defect wasn't checked systematically, but donors' levels deeper than 0.1 eV were 0.4 eV from measured ones on average, and anion vacancies' 0.6 eV; formation energies were 0.5 eV off for Schottky and Frenkel pairs, nearly all in halides, and a like calculation of neutral oxygen vacancies was 0.8 eV off."}, "notes": ["Charges from +1 to −1 were calculated, in a supercell of 84 atoms whose images lie 10.2 Å apart. There, at one mean-value k-point, away from Γ, VASP relaxed nine defect structures with PBEsol, and then, with r²SCAN, the best at each charge that the defect held. A relaxation stops, often at its first step in the second functional, once it is predicted to gain under 4 meV more in the first or 8 meV in the second, and that gain is counted. One that runs out of steps may have up to 50 meV left. The size correction (after Kumagai and Oba) uses a static permittivity of 10.1 to 14.5 by axis.", "The remaining notes are on the crystal's structure and ground state.", "In our tests on oxides and fluorides of Cu or Ag that is beyond divalent, the gap in r²SCAN was typically 45 to 65% narrower than HSE06's, which may itself be too wide."], "caution": "Some of these results are doubtful; see the notes after them.", "structure": {"origin_choice": 2, "cell": {"a": 5.706, "c": 9.391}, "sites": [["Ca", "4a", 0, 0.25, 0.125], ["Cu", "8d", 0, 0, 0.5], ["O", "16f", 0.1423, 0.0246, 0.3257]], "relaxed_in": "r²SCAN", "starting_structure": "a calculated one from the Materials Project"}, "values": {"host_band_gap_eV": 2.27, "stable_charges": [1, 0], "transition_levels": [{"charges": "+1/0", "above_valence_band_eV": 2.04, "below_conduction_band_eV": 0.22, "kind": "probably a shallow donor"}], "formation_energy_with_fermi_level_at_valence_band_top_eV": {"+1": -0.72, "0": 1.33}, "formation_energy_with_fermi_level_in_mid_gap_eV": 0.42, "growth_for_these_energies": {"chemical_potentials_from_elements_at_0_K_eV": {"H": -1.37}, "in_equilibrium_with": ["solid CaCu₃O₄ from the Materials Project", "solid Ca₂CuO₃ from the Materials Project", "solid Ca(OH)₂ from the Materials Project"]}, "unpaired_electrons": {"+1": 0, "0": 1}}, "ground_state": {"method": "r²SCAN", "program": "our DFT code", "energy_above_hull_meV_per_atom": 0, "magnetic_order": "none"}, "notes_on_the_results": {"notes": ["Aligned by the mean electrostatic potential, HSE06's valence-band top lies 0.99 eV below r²SCAN's, and its conduction-band bottom 0.36 eV above r²SCAN's, whose gap is 0.91 eV with the supercell's settings. Unless it is said below, a deep level stays put while those edges move, so its depth changes by that edge's shift.", "At a charge of 0 the electron has a wide orbital made of the band's own states, so that electron's energy is counted from the conduction-band bottom, and moves with it from r²SCAN to HSE06.", "At a charge of +1, it has 1 O at 0.99 Å. At a charge of 0, with one unpaired electron and 34% of the atoms' spin on three Cu, it has 1 O at 0.99 Å.", "By these energies the crystal can't form from O₂ at 1000 K and 1 bar (−1.10 eV for O), so the growth that needs the least of that gas is taken, whether or not it is the best. From H₂ gas at 1000 K and 1 bar, whatever else that would form, H⁺ costs −1.38 eV with the Fermi level at the valence-band top.", "The following capture's numbers are only for information, and aren't settled, since a carrier has a wide orbital, which so small a cell confines. At a charge of 0 the defect can capture a hole from the valence-band top, which frees 2.05 eV. The atoms then move, by 0.4 amu^½ Å in mass-weighted distance, and give 0.09 eV to phonons, so the emission peaks at 1.96 eV. Of that relaxation, 0.06 eV is the correction for the cell's size, mostly for the ions' polarisation beyond it. The motion and its forces are only those within the cell. They relax too little within the cell for the phonons' energy to be told from noise, but by a classical estimate the band is 0.16 eV wide at half its height at 300 K. As it came, that energy is 63 meV, for a Huang–Rhys factor of 1.4, which is only for information. The two states' parabolas cross 10.6 eV up, which is the classical barrier to capture without light. Any error in HSE06's gap passes into these energies.", "These further numbers aren't settled. At a charge of 0 the search for a trapped electron found one that is bound by 0.43 eV, but only 23% of it lies on its leading atom. The distortion that traps the electron costs 0.16 eV, so that its light would peak at 1.69 eV.", "Steam and hydrogen's other gaseous compounds are counted only as solids at 0 K, so in a crystal that hydrogen reduces easily the true formation energy is higher. With the Fermi level less than 0.72 eV above the valence-band top its energy is below zero, so it would form until it had pushed the Fermi level back.", "The level (+1/0) is probably shallow, since nearly all of its depth is the correction for the cell's size. Only its likeliest places were calculated, so a lower one may have been missed. Only the nearest neighbours are listed, so longer bonds may be left out.", "The remaining notes are on the crystal's structure and ground state.", "Learned potentials relaxed some other structures of this formula and put them higher, and DFT didn't calculate them, so one may still be lower."]}, "run_times": {"this_property": ["Our DFT code, r²SCAN single point (14 atoms, 4×4×4 k-mesh): 4 s on 4 vCPUs (AMD EPYC 9R45).", "Our DFT code, HSE06 single point with band energies (14 atoms, 5×5×5 k-mesh, bands at 2 k-points): 71 s on 16 vCPUs (AMD EPYC).", "Our DFT code, r²SCAN single point with band energies (14 atoms, 5×5×5 k-mesh, bands at 4 k-points): 27 s on 4 vCPUs (AMD EPYC 7571).", "Our DFT code, r²SCAN DFPT Γ-point phonons, permittivity and Born charges with their ground state (14 atoms, 144 k-points, further k-points of its own for the field's response): 92 s on 16 vCPUs (AMD EPYC).", "pydefect, finite-size charge corrections, 18 runs: 2 to 4 s each on 4 vCPUs (AMD EPYC), summing to 44 s.", "Its runs, timed or not, include those on the perfect crystal, and any on an element, but not those behind its hull of competing phases."]}}